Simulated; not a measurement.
{"formula": "Y2AgIn2", "space_group": "P4/mbm", "property": "magnetic ground state among collinear orders", "method": {"name": "r²SCAN", "program": "dft", "known_error": "On metals with no moment on V to Ni or in an f shell in our tests, it told rightly whether a magnet has a net moment or is an antiferromagnet in 4 of 7, gave moments to 7 of 18 that have no magnetic order, and made weak magnets' moments several times too large. Its competing phases and elements may have used any of our builds. Put on one zero, their energies agreed within 0.13 meV per atom in nine of ten, but about one magnetic run in fifty ended in another state."}, "caution": "Some of these results are doubtful; see the notes after them.", "structure": {"cell": {"a": 7.356, "c": 4.72}, "sites": [["Y", "4g", 0.1663, 0.6663, 0], ["Ag", "2b", 0, 0, 0.5], ["In", "4h", 0.3601, 0.8601, 0.5]], "relaxed_in": "r²SCAN", "starting_structure": "a calculated one from the Alexandria database"}, "values": {"magnetic_order": "ferromagnetic", "kind_of_order_is_decided_in_this_method": false, "net_moment_μB_per_formula_unit": 0.18, "magnetisation_T": 0.016, "spin_polarisation_at_fermi_level_percent": -8, "list_of_orders": [{"order": "parallel spins", "energy_meV_per_magnetic_atom": 0}, {"order": "no moments", "energy_meV_per_magnetic_atom": 2.7}]}, "ground_state": {"method": "r²SCAN", "program": "dft", "energy_above_hull_meV_per_atom": 71}, "notes_on_the_results": {"notes": ["By their coarse meshes of k-points, the list's energies can be several meV off.", "The polarisation is averaged over about 0.1 eV, and is negative since it favours the minority spin.", "The magnetic order is undecided, since the lowest states are too close to rank with confidence. The values are for one of them. The moment lies between the atoms. DFT often gives a metal weak moments that the real one lacks, so this one's may not be real.", "This is the lowest state found from seven collinear starts. The list's distances and energies, per Y, are from rougher runs with fewer k-points, on the structure relaxed from parallel spins. With the two compared states relaxed and with the full k-points, the best other state lies 0.2 meV per Y higher."]}}